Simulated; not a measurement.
{"formula": "Al4(P2S6)3", "space_group": "C2", "property": "infrared spectrum", "method": {"name": "r²SCAN+rVV10, from the harmonic vibrations at Γ and the Born charges, with the response to a field in r²SCAN", "program": "dft", "known_error": "In our tests of r²SCAN on 200 measured infrared and Raman lines of 41 crystals, half of the frequencies were within 1.6% and nine in ten within 7%, soft ones worst, but no intensity was compared with a measurement."}, "notes": ["By symmetry, the optical modes are 40A + 41B, seen in both Raman and infrared spectra.", "Only a few kinds of bond are examined in naming a mode's motion, so it may also stretch others.", "The lines are at their harmonic, transverse frequencies. Stability away from Γ wasn't calculated. Intensities are areas, averaged over directions and for a mole of the formula as it's written. A relative one has the largest as 100. Brackets give the direction of the field that is absorbed. Only the main shares of the kinetic energy are given.", "The remaining notes are on the crystal's structure and ground state.", "The gap in r²SCAN+rVV10 is typically 20 to 30% too narrow, by our tests."], "structure": {"cell": {"a": 17.579, "b": 10.152, "c": 6.72, "beta": 106.93}, "sites": [["Al", "2a", 0, 0, 0], ["Al", "2a", 0, 0.3489, 0], ["Al", "4c", 0.1741, 0.5222, 0.0011], ["P", "4c", 0.015, 0.6827, 0.1686], ["P", "4c", 0.1462, 0.1757, 0.8327], ["P", "4c", 0.1881, 0.1874, 0.1693], ["S", "4c", 0.08, 0.8466, 0.2535], ["S", "4c", 0.0773, 0.0158, 0.7556], ["S", "4c", 0.0784, 0.1773, 0.2327], ["S", "4c", 0.0853, 0.5127, 0.2326], ["S", "4c", 0.087, 0.6712, 0.7557], ["S", "4c", 0.0859, 0.3555, 0.7675], ["S", "4c", 0.246, 0.3584, 0.2469], ["S", "4c", 0.2467, 0.1782, 0.7478], ["S", "4c", 0.2485, 0.5214, 0.7483]], "relaxed_in": "r²SCAN+rVV10", "starting_structure": "a calculated one from the Materials Project"}, "values": {"infrared_active_lines": 81, "strongest_line_cm-1": 283, "its_intensity_km_per_mol": 1224, "total_intensity_km_per_mol": 11474, "highest_polar_longitudinal_frequency_cm-1": 638, "lines": [{"frequency_cm-1": 87, "symmetry": "B (⊥ b)", "relative_intensity": 0, "raman_active": true, "kinetic_energy": "S 75%, P 20%"}, {"frequency_cm-1": 91, "symmetry": "A (∥ b)", "relative_intensity": 0, "raman_active": true, "kinetic_energy": "S 76%, P 17%"}, {"frequency_cm-1": 93, "symmetry": "B (⊥ b)", "relative_intensity": 1, "raman_active": true, "kinetic_energy": "S 85%"}, {"frequency_cm-1": 95, "symmetry": "A (∥ b)", "relative_intensity": 0, "raman_active": true, "kinetic_energy": "S 84%"}, {"frequency_cm-1": 116, "symmetry": "B (⊥ b)", "relative_intensity": 0, "raman_active": true, "kinetic_energy": "S 64%, Al 24%"}, {"frequency_cm-1": 122, "symmetry": "B (⊥ b)", "relative_intensity": 0, "raman_active": true, "kinetic_energy": "S 68%, Al 24%"}, {"frequency_cm-1": 123, "symmetry": "A (∥ b)", "relative_intensity": 0, "raman_active": true, "kinetic_energy": "S 69%, Al 26%"}, {"frequency_cm-1": 128, "symmetry": "B (⊥ b)", "relative_intensity": 0, "raman_active": true, "kinetic_energy": "S 60%, Al 28%"}, {"frequency_cm-1": 130, "symmetry": "A (∥ b)", "relative_intensity": 2, "raman_active": true, "kinetic_energy": "S 77%"}, {"frequency_cm-1": 131, "symmetry": "B (⊥ b)", "relative_intensity": 3, "raman_active": true, "kinetic_energy": "S 73%"}, {"frequency_cm-1": 133, "symmetry": "A (∥ b)", "relative_intensity": 0, "raman_active": true, "kinetic_energy": "S 85%"}, {"frequency_cm-1": 136, "symmetry": "A (∥ b)", "relative_intensity": 3, "raman_active": true, "kinetic_energy": "S 75%, P 22%"}, {"frequency_cm-1": 137, "symmetry": "B (⊥ b)", "relative_intensity": 3, "raman_active": true, "kinetic_energy": "S 77%, P 19%"}, {"frequency_cm-1": 142, "symmetry": "B (⊥ b)", "relative_intensity": 4, "raman_active": true, "kinetic_energy": "S 86%"}, {"frequency_cm-1": 143, "symmetry": "A (∥ b)", "relative_intensity": 0, "raman_active": true, "kinetic_energy": "S 67%, P 22%"}, {"frequency_cm-1": 144, "symmetry": "A (∥ b)", "relative_intensity": 7, "raman_active": true, "kinetic_energy": "S 88%"}, {"frequency_cm-1": 149, "symmetry": "B (⊥ b)", "relative_intensity": 0, "raman_active": true, "kinetic_energy": "S 87%"}, {"frequency_cm-1": 164, "symmetry": "A (∥ b)", "relative_intensity": 0, "raman_active": true, "kinetic_energy": "S 85%"}, {"frequency_cm-1": 165, "symmetry": "B (⊥ b)", "relative_intensity": 0, "raman_active": true, "kinetic_energy": "S 84%"}, {"frequency_cm-1": 165, "symmetry": "A (∥ b)", "relative_intensity": 0, "raman_active": true, "kinetic_energy": "S 96%"}, {"frequency_cm-1": 168, "symmetry": "B (⊥ b)", "relative_intensity": 0, "raman_active": true, "kinetic_energy": "S 95%"}, {"frequency_cm-1": 176, "symmetry": "B (⊥ b)", "relative_intensity": 2, "raman_active": true, "kinetic_energy": "S 68%, Al 20%"}, {"frequency_cm-1": 178, "symmetry": "A (∥ b)", "relative_intensity": 2, "raman_active": true, "kinetic_energy": "S 68%, Al 18%"}, {"frequency_cm-1": 179, "symmetry": "B (⊥ b)", "relative_intensity": 0, "raman_active": true, "kinetic_energy": "S 70%, Al 25%"}, {"frequency_cm-1": 195, "symmetry": "A (∥ b)", "relative_intensity": 0, "raman_active": true, "kinetic_energy": "S 81%"}, {"frequency_cm-1": 204, "symmetry": "B (⊥ b)", "relative_intensity": 0, "raman_active": true, "kinetic_energy": "P 52%, Al 26%, S 22%"}, {"frequency_cm-1": 214, "symmetry": "B (⊥ b)", "relative_intensity": 0, "raman_active": true, "kinetic_energy": "S 82%"}, {"frequency_cm-1": 216, "symmetry": "A (∥ b)", "relative_intensity": 0, "raman_active": true, "kinetic_energy": "S 81%"}, {"frequency_cm-1": 223, "symmetry": "B (⊥ b)", "relative_intensity": 4, "raman_active": true, "kinetic_energy": "S 77%"}, {"frequency_cm-1": 223, "symmetry": "A (∥ b)", "relative_intensity": 3, "raman_active": true, "kinetic_energy": "S 77%"}, {"frequency_cm-1": 231, "symmetry": "A (∥ b)", "relative_intensity": 0, "raman_active": true, "kinetic_energy": "S 72%, P 16%"}, {"frequency_cm-1": 233, "symmetry": "B (⊥ b)", "relative_intensity": 0, "raman_active": true, "kinetic_energy": "S 73%, Al 16%"}, {"frequency_cm-1": 235, "symmetry": "A (∥ b)", "relative_intensity": 0, "raman_active": true, "kinetic_energy": "S 72%, P 18%"}, {"frequency_cm-1": 244, "symmetry": "B (⊥ b)", "relative_intensity": 28, "raman_active": true, "kinetic_energy": "S 52%, Al 35%"}, {"frequency_cm-1": 244, "symmetry": "B (⊥ b)", "relative_intensity": 11, "raman_active": true, "kinetic_energy": "S 53%, Al 30%, P 17%"}, {"frequency_cm-1": 246, "symmetry": "A (∥ b)", "relative_intensity": 55, "raman_active": true, "kinetic_energy": "Al 46%, S 45%"}, {"frequency_cm-1": 246, "symmetry": "B (⊥ b)", "relative_intensity": 18, "raman_active": true, "kinetic_energy": "S 62%, P 21%, Al 17%"}, {"frequency_cm-1": 247, "symmetry": "A (∥ b)", "relative_intensity": 7, "raman_active": true, "kinetic_energy": "S 70%, P 20%"}, {"frequency_cm-1": 255, "symmetry": "B (⊥ b)", "relative_intensity": 0, "raman_active": true, "kinetic_energy": "S 76%, P 16%"}, {"frequency_cm-1": 256, "symmetry": "A (∥ b)", "relative_intensity": 0, "raman_active": true, "kinetic_energy": "S 80%"}, {"frequency_cm-1": 267, "symmetry": "B (⊥ b)", "relative_intensity": 0, "raman_active": true, "kinetic_energy": "S 69%, P 20%"}, {"frequency_cm-1": 267, "symmetry": "A (∥ b)", "relative_intensity": 0, "raman_active": true, "kinetic_energy": "S 73%, P 17%"}, {"frequency_cm-1": 270, "symmetry": "B (⊥ b)", "relative_intensity": 0, "raman_active": true, "kinetic_energy": "S 65%, Al 30%"}, {"frequency_cm-1": 271, "symmetry": "A (∥ b)", "relative_intensity": 0, "raman_active": true, "kinetic_energy": "S 66%, Al 25%"}, {"frequency_cm-1": 271, "symmetry": "A (∥ b)", "relative_intensity": 0, "raman_active": true, "kinetic_energy": "S 92%"}, {"frequency_cm-1": 277, "symmetry": "A (∥ b)", "relative_intensity": 0, "raman_active": true, "kinetic_energy": "S 84%"}, {"frequency_cm-1": 281, "symmetry": "B (⊥ b)", "relative_intensity": 77, "raman_active": true, "kinetic_energy": "S 63%, Al 29%"}, {"frequency_cm-1": 283, "symmetry": "A (∥ b)", "relative_intensity": 100, "raman_active": true, "kinetic_energy": "S 63%, Al 29%"}, {"frequency_cm-1": 284, "symmetry": "B (⊥ b)", "relative_intensity": 15, "raman_active": true, "kinetic_energy": "S 65%, Al 27%"}, {"frequency_cm-1": 288, "symmetry": "A (∥ b)", "relative_intensity": 2, "raman_active": true, "kinetic_energy": "S 78%"}, {"frequency_cm-1": 288, "symmetry": "B (⊥ b)", "relative_intensity": 3, "raman_active": true, "kinetic_energy": "S 78%"}, {"frequency_cm-1": 305, "symmetry": "A (∥ b)", "relative_intensity": 48, "raman_active": true, "kinetic_energy": "S 71%, Al 24%"}, {"frequency_cm-1": 305, "symmetry": "B (⊥ b)", "relative_intensity": 60, "raman_active": true, "kinetic_energy": "S 69%, Al 26%"}, {"frequency_cm-1": 308, "symmetry": "A (∥ b)", "relative_intensity": 0, "raman_active": true, "kinetic_energy": "S 63%, Al 32%"}, {"frequency_cm-1": 327, "symmetry": "B (⊥ b)", "relative_intensity": 0, "raman_active": true, "kinetic_energy": "S 55%, Al 43%"}, {"frequency_cm-1": 343, "symmetry": "A (∥ b)", "relative_intensity": 1, "raman_active": true, "kinetic_energy": "S 52%, Al 47%"}, {"frequency_cm-1": 343, "symmetry": "B (⊥ b)", "relative_intensity": 0, "raman_active": true, "kinetic_energy": "S 52%, Al 47%"}, {"frequency_cm-1": 351, "symmetry": "B (⊥ b)", "relative_intensity": 10, "raman_active": true, "kinetic_energy": "S 48%, Al 48%"}, {"frequency_cm-1": 352, "symmetry": "A (∥ b)", "relative_intensity": 11, "raman_active": true, "kinetic_energy": "S 48%, Al 47%"}, {"frequency_cm-1": 384, "symmetry": "A (∥ b)", "relative_intensity": 4, "raman_active": true, "kinetic_energy": "S 82%"}, {"frequency_cm-1": 384, "symmetry": "B (⊥ b)", "relative_intensity": 4, "raman_active": true, "kinetic_energy": "S 82%"}, {"frequency_cm-1": 388, "symmetry": "B (⊥ b)", "relative_intensity": 25, "raman_active": true, "kinetic_energy": "S 63%, Al 35%"}, {"frequency_cm-1": 390, "symmetry": "A (∥ b)", "relative_intensity": 0, "raman_active": true, "kinetic_energy": "S 87%"}, {"frequency_cm-1": 447, "symmetry": "B (⊥ b)", "relative_intensity": 2, "raman_active": true, "kinetic_energy": "S 66%, P 28%", "motion": "stretches P–S"}, {"frequency_cm-1": 447, "symmetry": "A (∥ b)", "relative_intensity": 2, "raman_active": true, "kinetic_energy": "S 65%, P 28%", "motion": "stretches P–S"}, {"frequency_cm-1": 459, "symmetry": "B (⊥ b)", "relative_intensity": 44, "raman_active": true, "kinetic_energy": "S 51%, P 29%, Al 20%"}, {"frequency_cm-1": 526, "symmetry": "B (⊥ b)", "relative_intensity": 55, "raman_active": true, "kinetic_energy": "P 67%, S 31%", "motion": "stretches P–S"}, {"frequency_cm-1": 527, "symmetry": "A (∥ b)", "relative_intensity": 48, "raman_active": true, "kinetic_energy": "P 68%, S 31%", "motion": "stretches P–S"}, {"frequency_cm-1": 542, "symmetry": "A (∥ b)", "relative_intensity": 0, "raman_active": true, "kinetic_energy": "P 72%, S 27%", "motion": "stretches P–S"}, {"frequency_cm-1": 548, "symmetry": "B (⊥ b)", "relative_intensity": 7, "raman_active": true, "kinetic_energy": "P 57%, S 41%", "motion": "stretches P–S"}, {"frequency_cm-1": 555, "symmetry": "B (⊥ b)", "relative_intensity": 21, "raman_active": true, "kinetic_energy": "P 56%, S 42%", "motion": "stretches P–S"}, {"frequency_cm-1": 555, "symmetry": "A (∥ b)", "relative_intensity": 21, "raman_active": true, "kinetic_energy": "P 56%, S 43%", "motion": "stretches P–S"}, {"frequency_cm-1": 598, "symmetry": "A (∥ b)", "relative_intensity": 28, "raman_active": true, "kinetic_energy": "P 74%, S 26%", "motion": "stretches P–S"}, {"frequency_cm-1": 599, "symmetry": "B (⊥ b)", "relative_intensity": 39, "raman_active": true, "kinetic_energy": "P 74%, S 26%", "motion": "stretches P–S"}, {"frequency_cm-1": 602, "symmetry": "A (∥ b)", "relative_intensity": 10, "raman_active": true, "kinetic_energy": "P 72%, S 27%", "motion": "stretches P–S"}, {"frequency_cm-1": 615, "symmetry": "A (∥ b)", "relative_intensity": 2, "raman_active": true, "kinetic_energy": "P 63%, S 35%", "motion": "stretches P–S"}, {"frequency_cm-1": 618, "symmetry": "A (∥ b)", "relative_intensity": 73, "raman_active": true, "kinetic_energy": "P 62%, S 36%", "motion": "stretches P–S"}, {"frequency_cm-1": 619, "symmetry": "B (⊥ b)", "relative_intensity": 65, "raman_active": true, "kinetic_energy": "P 62%, S 36%", "motion": "stretches P–S"}, {"frequency_cm-1": 635, "symmetry": "B (⊥ b)", "relative_intensity": 0, "raman_active": true, "kinetic_energy": "P 61%, S 38%", "motion": "stretches P–S"}, {"frequency_cm-1": 636, "symmetry": "A (∥ b)", "relative_intensity": 0, "raman_active": true, "kinetic_energy": "P 61%, S 38%", "motion": "stretches P–S"}, {"frequency_cm-1": 638, "symmetry": "B (⊥ b)", "relative_intensity": 0, "raman_active": true, "kinetic_energy": "P 61%, S 37%", "motion": "stretches P–S"}]}, "ground_state": {"method": "r²SCAN+rVV10", "program": "dft", "energy_above_hull_meV_per_atom": 0, "magnetic_order": "none"}, "notes_on_the_results": {"notes": ["The Born charges, as means over directions and each element's atoms, are 2.92 for Al, 2.23 for P and −1.39 for S. A line's dipole needn't follow from the mean Born charges, since their principal values run from 1.63 to 4.00 for Al, from 0.85 to 3.16 for P and from −2.48 to −0.56 for S."]}, "run_times": {"this_property": ["r²SCAN+rVV10 finite-difference Γ-point phonons with their ground state (28 atoms, 32 k-points): 9.4 min on 16 vCPUs (AMD EPYC).", "r²SCAN DFPT permittivity and Born charges with their ground state (28 atoms, 32 k-points, further k-points of its own for the field's response): 67 s on 16 vCPUs (AMD EPYC).", "Together these used 2.8 vCPU-hours."]}}